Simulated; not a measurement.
{"formula": "Tm2S3", "space_group": "Ia-3", "property": "infrared spectrum", "method": {"name": "r²SCAN, from the harmonic vibrations at Γ and the Born charges", "program": "our DFT code", "known_error": "In our tests of r²SCAN on 200 measured infrared and Raman lines of 41 crystals, half of the frequencies were within 1.6% and nine in ten within 7%, soft ones worst, but no intensity was compared with a measurement; none of those tests used our PAW files with 4f in the core."}, "notes": ["By symmetry, the optical modes are 4Ag + 4Eg + 14Tg, seen in Raman spectra alone; 16Tu, seen in infrared spectra alone; and 5Au + 5Eu, seen in neither.", "Only a few kinds of bond are examined in naming a mode's motion, so it may also stretch others.", "The lines are at their harmonic, transverse frequencies. Stability away from Γ wasn't calculated. Intensities are areas, averaged over directions and for a mole of the formula as it's written. A relative one has the largest as 100, and is null where symmetry forbids the line. Only the main shares of the kinetic energy are given.", "The remaining notes are on the crystal's structure and ground state.", "Tm is calculated as trivalent, with its 4f electrons held in the core, so their moment and levels are left out. Its PAW file is pslibrary's, regenerated with an added f projector that was set by agreement with VASP.", "Tm's empty 4f level may really lie below the conduction band, and narrow the gap.", "The gap in r²SCAN is usually too narrow, unless a real 4f level lies inside it."], "structure": {"cell": {"a": 12.488}, "sites": [["Tm", "8a", 0, 0, 0], ["Tm", "24d", 0.2981, 0, 0.25], ["S", "48e", 0.0892, 0.1434, 0.6335]], "relaxed_in": "r²SCAN", "starting_structure": "a measured one from the Crystallography Open Database"}, "values": {"infrared_active_lines": 16, "strongest_line_cm-1": 204, "its_intensity_km_per_mol": 694, "total_intensity_km_per_mol": 2178, "highest_polar_longitudinal_frequency_cm-1": 340, "lines": [{"frequency_cm-1": 55, "symmetry": "Au", "relative_intensity": null, "raman_active": false, "kinetic_energy": "Tm 88%"}, {"frequency_cm-1": 58, "symmetry": "Tu", "relative_intensity": 0, "raman_active": false, "kinetic_energy": "Tm 84%, S 16%"}, {"frequency_cm-1": 64, "symmetry": "Tg", "relative_intensity": null, "raman_active": true, "kinetic_energy": "Tm 88%"}, {"frequency_cm-1": 70, "symmetry": "Eu", "relative_intensity": null, "raman_active": false, "kinetic_energy": "Tm 90%"}, {"frequency_cm-1": 71, "symmetry": "Tu", "relative_intensity": 0, "raman_active": false, "kinetic_energy": "Tm 90%"}, {"frequency_cm-1": 72, "symmetry": "Tg", "relative_intensity": null, "raman_active": true, "kinetic_energy": "Tm 89%"}, {"frequency_cm-1": 82, "symmetry": "Tu", "relative_intensity": 0, "raman_active": false, "kinetic_energy": "Tm 93%"}, {"frequency_cm-1": 83, "symmetry": "Ag", "relative_intensity": null, "raman_active": true, "kinetic_energy": "Tm 92%"}, {"frequency_cm-1": 89, "symmetry": "Tu", "relative_intensity": 0, "raman_active": false, "kinetic_energy": "Tm 94%"}, {"frequency_cm-1": 91, "symmetry": "Tg", "relative_intensity": null, "raman_active": true, "kinetic_energy": "Tm 92%"}, {"frequency_cm-1": 100, "symmetry": "Tu", "relative_intensity": 0, "raman_active": false, "kinetic_energy": "Tm 92%"}, {"frequency_cm-1": 102, "symmetry": "Eg", "relative_intensity": null, "raman_active": true, "kinetic_energy": "Tm 90%"}, {"frequency_cm-1": 116, "symmetry": "Tg", "relative_intensity": null, "raman_active": true, "kinetic_energy": "Tm 89%"}, {"frequency_cm-1": 118, "symmetry": "Au", "relative_intensity": null, "raman_active": false, "kinetic_energy": "Tm 92%"}, {"frequency_cm-1": 121, "symmetry": "Tg", "relative_intensity": null, "raman_active": true, "kinetic_energy": "Tm 89%"}, {"frequency_cm-1": 123, "symmetry": "Eu", "relative_intensity": null, "raman_active": false, "kinetic_energy": "Tm 90%"}, {"frequency_cm-1": 127, "symmetry": "Tu", "relative_intensity": 0, "raman_active": false, "kinetic_energy": "Tm 92%"}, {"frequency_cm-1": 154, "symmetry": "Tu", "relative_intensity": 0, "raman_active": false, "kinetic_energy": "Tm 90%"}, {"frequency_cm-1": 190, "symmetry": "Tu", "relative_intensity": 23, "raman_active": false, "kinetic_energy": "S 83%, Tm 17%", "motion": "stretches Tm–S"}, {"frequency_cm-1": 199, "symmetry": "Tu", "relative_intensity": 60, "raman_active": false, "kinetic_energy": "S 89%", "motion": "stretches Tm–S"}, {"frequency_cm-1": 200, "symmetry": "Au", "relative_intensity": null, "raman_active": false, "kinetic_energy": "S 91%", "motion": "stretches Tm–S"}, {"frequency_cm-1": 204, "symmetry": "Tu", "relative_intensity": 100, "raman_active": false, "kinetic_energy": "S 84%, Tm 16%", "motion": "stretches Tm–S"}, {"frequency_cm-1": 204, "symmetry": "Tg", "relative_intensity": null, "raman_active": true, "kinetic_energy": "S 98%"}, {"frequency_cm-1": 206, "symmetry": "Eg", "relative_intensity": null, "raman_active": true, "kinetic_energy": "S 99%"}, {"frequency_cm-1": 210, "symmetry": "Ag", "relative_intensity": null, "raman_active": true, "kinetic_energy": "S 98%"}, {"frequency_cm-1": 210, "symmetry": "Tg", "relative_intensity": null, "raman_active": true, "kinetic_energy": "S 93%", "motion": "stretches Tm–S"}, {"frequency_cm-1": 215, "symmetry": "Tg", "relative_intensity": null, "raman_active": true, "kinetic_energy": "S 92%", "motion": "stretches Tm–S"}, {"frequency_cm-1": 222, "symmetry": "Tu", "relative_intensity": 37, "raman_active": false, "kinetic_energy": "S 89%", "motion": "stretches Tm–S"}, {"frequency_cm-1": 223, "symmetry": "Tg", "relative_intensity": null, "raman_active": true, "kinetic_energy": "S 86%", "motion": "stretches Tm–S"}, {"frequency_cm-1": 228, "symmetry": "Tu", "relative_intensity": 62, "raman_active": false, "kinetic_energy": "S 89%", "motion": "stretches Tm–S"}, {"frequency_cm-1": 230, "symmetry": "Eu", "relative_intensity": null, "raman_active": false, "kinetic_energy": "S 91%", "motion": "stretches Tm–S"}, {"frequency_cm-1": 240, "symmetry": "Eg", "relative_intensity": null, "raman_active": true, "kinetic_energy": "S 92%", "motion": "stretches Tm–S"}, {"frequency_cm-1": 242, "symmetry": "Eu", "relative_intensity": null, "raman_active": false, "kinetic_energy": "S 93%", "motion": "stretches Tm–S"}, {"frequency_cm-1": 247, "symmetry": "Tg", "relative_intensity": null, "raman_active": true, "kinetic_energy": "S 93%", "motion": "stretches Tm–S"}, {"frequency_cm-1": 256, "symmetry": "Au", "relative_intensity": null, "raman_active": false, "kinetic_energy": "S 91%", "motion": "stretches Tm–S"}, {"frequency_cm-1": 256, "symmetry": "Tu", "relative_intensity": 0, "raman_active": false, "kinetic_energy": "S 95%", "motion": "stretches Tm–S"}, {"frequency_cm-1": 259, "symmetry": "Tg", "relative_intensity": null, "raman_active": true, "kinetic_energy": "S 92%", "motion": "stretches Tm–S"}, {"frequency_cm-1": 270, "symmetry": "Ag", "relative_intensity": null, "raman_active": true, "kinetic_energy": "S 96%", "motion": "stretches Tm–S"}, {"frequency_cm-1": 282, "symmetry": "Tu", "relative_intensity": 3, "raman_active": false, "kinetic_energy": "S 95%", "motion": "stretches Tm–S"}, {"frequency_cm-1": 283, "symmetry": "Tg", "relative_intensity": null, "raman_active": true, "kinetic_energy": "S 99%", "motion": "stretches Tm–S"}, {"frequency_cm-1": 295, "symmetry": "Tu", "relative_intensity": 2, "raman_active": false, "kinetic_energy": "S 98%", "motion": "stretches Tm–S"}, {"frequency_cm-1": 297, "symmetry": "Tg", "relative_intensity": null, "raman_active": true, "kinetic_energy": "S 97%", "motion": "stretches Tm–S"}, {"frequency_cm-1": 298, "symmetry": "Au", "relative_intensity": null, "raman_active": false, "kinetic_energy": "S 97%", "motion": "stretches Tm–S"}, {"frequency_cm-1": 317, "symmetry": "Tu", "relative_intensity": 24, "raman_active": false, "kinetic_energy": "S 94%", "motion": "stretches Tm–S"}, {"frequency_cm-1": 323, "symmetry": "Eg", "relative_intensity": null, "raman_active": true, "kinetic_energy": "S 100%", "motion": "stretches Tm–S"}, {"frequency_cm-1": 327, "symmetry": "Ag", "relative_intensity": null, "raman_active": true, "kinetic_energy": "S 99%", "motion": "stretches Tm–S"}, {"frequency_cm-1": 331, "symmetry": "Eu", "relative_intensity": null, "raman_active": false, "kinetic_energy": "S 96%", "motion": "stretches Tm–S"}, {"frequency_cm-1": 339, "symmetry": "Tg", "relative_intensity": null, "raman_active": true, "kinetic_energy": "S 97%", "motion": "stretches Tm–S"}]}, "ground_state": {"method": "r²SCAN", "program": "our DFT code", "energy_above_hull_meV_per_atom": 0, "magnetic_order_without_4f_moments": "none"}, "notes_on_the_results": {"notes": ["The Born charges, as means over directions and each element's atoms, are 3.67 for Tm and −2.45 for S. A line's dipole needn't follow from the mean Born charges, since their principal values run from 2.60 to 4.44 for Tm and from −3.05 to −2.10 for S. A flat surface's strongest phonon polariton, at which the permittivity is −1, lies at 333 cm⁻¹, and most of its motion is that of lines of higher frequency than the one at 204 cm⁻¹."]}, "run_times": {"this_property": ["Our DFT code, r²SCAN DFPT Γ-point phonons, permittivity and Born charges with their ground state (40 atoms, 3×3×3 k-mesh, 4×4×4 k-mesh for the field's response in a reduced basis): 30 min on 16 vCPUs (Intel Xeon)."]}}